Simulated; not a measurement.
{"formula": "RbKAgH3", "space_group": "P2_1/m", "property": "effective masses", "method": {"name": "r²SCAN without spin–orbit coupling or phonons, as the bare bands' conductivity masses, averaged over each edge's carriers at 300 K", "program": "The DFT code and BoltzTraP2 26.3.1", "known_error": "We have no test on bands as narrow as its holes', whose masses depend strongly on the functional, and whose real carriers often hop as small polarons, while in our tests the electrons' masses of 12 semiconductors were 8% off HSE06's."}, "notes": ["A carrier's mass is the harmonic mean over directions.", "The distance to the next band is the least at one k-point, among the states within 0.1 eV of the edge.", "Coordinates of k are in the reciprocal axes of the conventional cell.", "The remaining notes are on the crystal's structure and ground state.", "The gap in r²SCAN is typically 20 to 30% too narrow, by our tests."], "caution": "Some of these results are doubtful; see the notes after them.", "values": {"electron_mass_mₑ": 0.55, "electron_masses_by_direction_mₑ": {"along b": 0.3, "at 5° from a": 0.65, "at 5° from the normal to the ab plane": 1.7}, "electron_density_of_states_mass_mₑ": 1.1, "effective_density_of_conduction_states_at_300_K_per_cm3": 2.9e+19, "conduction_bottom_at": "near k = (0.5, 0.45, −0.5)", "distance_to_the_next_conduction_band_eV": 0.0, "hole_mass_mₑ": 3.1, "hole_masses_by_direction_mₑ": {"at 7° from the normal to the bc plane": 1.3, "along b": 8.5, "at 7° from c": 14}, "hole_density_of_states_mass_mₑ": 5.1, "effective_density_of_valence_states_at_300_K_per_cm3": 2.9e+20, "valence_top_at": "Γ", "distance_to_the_next_valence_band_eV": 0.04}, "structure": {"cell": {"a": 7.149, "b": 4.255, "c": 9.53, "beta": 105.66}, "sites": [["Rb", "2e", 0.0058, 0.25, 0.2915], ["K", "2e", 0.4645, 0.25, 0.6558], ["Ag", "2e", 0.3295, 0.25, 0.0162], ["H", "2e", 0.2512, 0.25, 0.8339], ["H", "2e", 0.3678, 0.25, 0.1983], ["H", "2e", 0.7557, 0.25, 0.5114]], "relaxed_in": "r²SCAN", "starting_structure": "a calculated one from the Alexandria database"}, "ground_state": {"method": "r²SCAN", "program": "dft", "energy_above_hull_meV_per_atom": 48, "magnetic_order": "none"}, "notes_on_the_results": {"notes": ["A check of the slopes at some points suggests that the interpolation makes the electrons about 7% too light."]}, "run_times": {"this_property": ["r²SCAN single point with band energies, 6 runs (12 atoms, 36 k-points): from 8 s (bands at 63 k-points) to 14 s (bands at 320 k-points) on 16 vCPUs, summing to 59 s.", "BoltzTraP2, band interpolation and Boltzmann transport (12 atoms, 5 bands, 646 irreducible k-points): 28 s on 4 vCPUs (AMD EPYC).", "Together these used 18 vCPU-minutes."]}}